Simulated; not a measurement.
{"material": "amorphous SiO₂/largely crystalline HfO₂ with an oxide layer of 75% Zr and 25% Pb", "family": "dipole layers between amorphous silica and largely crystalline hafnia", "design": {"dopant": "Zr", "codopant": "Pb", "share": 25}, "added_cations_1e14_per_cm2": {"Pb": 1.81, "Zr": 5.44}, "method": "Learned potentials made this structure. NEP89 quenched the two films, and PET-MAD relaxed them, and then, with every mass set to 25 u, melted the middle of the stack at 5000 K, held it at 3200 K for 4.5 ps, cooled it to 1400 K in 9 ps and then to 100 K, and relaxed it. r²SCAN at 500 eV (PAW, Γ point, dipole correction) then relaxed it for up to 12 steps, towards 0.12 eV/Å. Atoms tagged 0 stayed where the potentials put them, and those tagged 2 moved as one body. The undoped stacks' and crystalline oxides' values were calculated beforehand in the DFT code, with the same PAW files. A threshold shift is the vacuum step of a blank, which is the same stack with a layer of HfO₂, less this stack's.", "check_against_measurements": "This method missed its check: for six elements, differences between mean shifts were 0.32 V off, where 0.25 was allowed and predicting no change gives 0.44. That supports a large change's direction, and not its size. The other quantities are unchecked. No measured shift was compared for Pb. No measured shift was compared for Zr.", "limits": "There is no silicon channel, gate metal or fixed charge, and the layer was put at the interface by hand. The potentials have no explicit long-range electrostatics. PET-MAD's energies favour large dipoles more than r²SCAN's do, so it probably exaggerates differences between layers. The slab's free faces can set its gap. The melt's height is fixed by an assumed volume for each oxide, which the added thickness mostly repeats.", "note": "This is one small glass. Its step scatters from glass to glass by 0.6 to 1.2 V, depending on the layer, so only the mean of many is a prediction. A state's shares are as the DFT code divides it among the atoms, and another division would give other shares.", "zero_of_the_shifts": "The blank only adds HfO₂ to HfO₂, which should shift nothing, yet its vacuum step lies 0.26 ± 0.05 V from that of the stack with no layer, for an unknown cause. So the zero of these shifts is unsure by about that much, and those from the blank were mostly more negative than the measured ones. This layer's mean shift is negative from the blank and positive from the stack with no layer, so the calculation doesn't show which way it moves a threshold.", "threshold_shift_of_all_cells_V": {"mean": -0.246, "standard_error": 0.059, "cells": 128, "mean_from_the_stack_with_no_layer": 0.019}, "r2SCAN": {"vacuum_step_hafnia_less_silica_eV": -2.553, "slab_gap_eV": 2.662, "highest_filled_state_shares": {"O": 0.95, "Si": 0.05, "Hf": 0.0, "Zr": 0.0, "Pb": 0.0}, "lowest_empty_state_shares": {"O": 0.42, "Si": 0.01, "Hf": 0.28, "Zr": 0.03, "Pb": 0.26}, "threshold_shift_V": 1.157, "largest_force_left_eV_per_angstrom": 0.018, "dopants": {"Pb": {"effective_coordination_number": 3.73, "oxygen_bond_angstrom": 2.433, "share_of_its_oxygens_on_Si": 0.5, "share_of_its_oxygens_on_Hf": 0.5}, "Zr": {"effective_coordination_number": 5.2, "oxygen_bond_angstrom": 2.071, "share_of_its_oxygens_on_Si": 0.17, "share_of_its_oxygens_on_Hf": 0.75}}, "Si_O_Si_bridges": 45, "oxygens_on_one_Si": 7, "O_O_bonds": 0}, "structure_from_the_learned_potentials": {"cell_angstrom": [10.5, 10.5, 29.0], "elements": "O O Si O Si O O O O O Si Si O O O O O O O Si O O Si O O O O O Si O O O O Si O Si O Si O O Si O O O Si O O O Si O Si Si Si Si Si O O O O O O O O O Si Si Si Si O Si O Si O O O Hf O O O O O O O Hf Hf O O O O O Hf Hf O O O O O O Hf Hf O O Hf O Hf O O Hf Hf O Hf Hf O O Hf O Hf O O Hf O O O O O O Hf O Hf O O Hf O O O Hf O Hf Hf O O Hf Hf O Zr Zr Zr O O Pb O O O Pb Zr O O Zr O Zr O O O O O O", "tags": "1110110010000111110001001100101010111010100110110100000000110000011111112122121211122221112122111121111112211221122212222121222211221112112221121111111111111111111111", "positions_angstrom": [[9.733, 4.675, 14.441], [10.24, 4.723, 9.371], [1.393, 0.662, 9.281], [2.556, 7.418, 8.554], [0.084, 2.3, 11.336], [1.361, 1.124, 14.907], [2.048, 0.667, 7.727], [3.734, 3.728, 5.794], [1.498, 9.546, 9.663], [0.396, 8.59, 7.51], [4.088, 7.032, 8.204], [5.14, 9.681, 6.675], [4.251, 5.845, 7.116], [10.072, 2.294, 12.868], [4.475, 8.162, 11.663], [8.091, 4.953, 12.435], [0.301, 7.291, 9.85], [10.462, 5.723, 11.856], [7.866, 5.01, 7.405], [4.957, 4.532, 6.478], [5.914, 10.472, 7.876], [8.167, 0.068, 9.231], [1.022, 4.642, 8.368], [4.654, 8.32, 7.414], [4.939, 0.407, 11.139], [6.378, 8.968, 10.105], [7.579, 8.41, 7.705], [7.849, 2.363, 8.144], [9.39, 5.618, 13.175], [9.134, 9.117, 5.633], [6.842, 0.557, 15.111], [1.551, 3.405, 7.456], [7.038, 4.256, 9.835], [1.189, 8.236, 8.858], [1.731, 9.164, 15.873], [9.938, 6.024, 10.298], [3.248, 5.695, 11.565], [7.139, 3.821, 8.224], [3.974, 3.22, 11.008], [9.204, 5.132, 5.262], [2.699, 4.229, 10.825], [6.347, 9.361, 5.6], [3.873, 10.435, 6.002], [2.314, 4.823, 9.359], [5.573, 9.437, 11.447], [7.524, 7.031, 5.518], [5.942, 5.918, 11.664], [10.413, 1.222, 8.568], [2.306, 0.413, 6.144], [2.845, 1.295, 9.877], [7.704, 5.474, 5.856], [7.001, 9.549, 8.7], [0.225, 5.644, 5.649], [2.143, 3.384, 5.914], [7.676, 8.526, 6.08], [5.615, 3.677, 7.695], [6.231, 4.824, 5.45], [2.024, 1.841, 5.41], [4.821, 6.586, 9.541], [9.188, 2.43, 10.46], [0.423, 7.21, 5.193], [0.58, 5.734, 7.243], [1.295, 9.807, 5.478], [1.266, 4.502, 5.085], [0.193, 8.676, 5.918], [4.59, 6.608, 11.133], [7.307, 5.315, 11.03], [8.922, 1.513, 9.1], [8.369, 6.379, 10.361], [6.389, 9.625, 14.462], [7.227, 8.517, 15.344], [3.746, 1.552, 11.156], [9.096, 6.884, 22.081], [0.799, 3.065, 19.896], [7.347, 9.637, 23.854], [5.599, 8.348, 23.474], [3.828, 0.874, 16.193], [2.101, 4.364, 21.891], [9.721, 9.671, 17.442], [3.85, 1.954, 23.913], [7.174, 10.242, 17.929], [5.092, 8.911, 17.798], [4.183, 3.522, 15.658], [9.103, 3.106, 23.479], [0.348, 0.52, 22.38], [5.604, 4.356, 21.894], [0.352, 1.954, 23.908], [9.25, 4.548, 18.718], [0.306, 0.438, 20.315], [9.059, 1.506, 18.639], [9.097, 8.349, 23.473], [9.144, 6.668, 19.594], [3.844, 9.638, 23.848], [7.348, 7.197, 23.901], [3.658, 7.001, 16.635], [10.433, 8.332, 19.8], [3.974, 5.398, 20.21], [7.451, 5.832, 20.236], [7.348, 5.765, 22.374], [3.9, 2.598, 17.49], [3.298, 2.975, 19.594], [4.797, 9.258, 14.728], [3.699, 9.167, 16.294], [1.923, 1.802, 17.684], [2.945, 5.21, 15.781], [3.846, 7.199, 23.9], [3.848, 4.394, 23.846], [1.991, 1.343, 19.645], [5.53, 10.165, 19.522], [0.344, 9.64, 23.845], [3.847, 5.768, 22.374], [4.332, 6.874, 18.651], [8.637, 6.645, 17.578], [7.352, 1.952, 23.915], [3.849, 0.52, 22.386], [0.35, 4.395, 23.842], [9.025, 10.009, 19.438], [5.602, 9.607, 21.896], [2.099, 6.887, 22.076], [5.603, 3.103, 23.481], [2.101, 1.635, 22.092], [7.848, 8.341, 19.39], [5.598, 6.881, 22.084], [7.28, 0.343, 20.353], [2.096, 9.61, 21.89], [9.101, 4.36, 21.891], [2.101, 3.106, 23.477], [5.602, 1.631, 22.099], [3.104, 1.969, 14.586], [4.092, 8.356, 19.953], [9.099, 1.635, 22.095], [7.35, 0.518, 22.387], [0.364, 5.723, 20.334], [6.14, 6.525, 17.748], [7.19, 3.298, 19.696], [2.097, 8.351, 23.47], [2.243, 6.822, 18.944], [1.944, 8.554, 19.932], [0.348, 5.77, 22.369], [7.353, 4.393, 23.849], [9.092, 9.61, 21.894], [5.265, 3.418, 20.05], [2.016, 4.762, 19.617], [0.349, 7.199, 23.896], [0.012, 2.802, 14.642], [7.286, 4.771, 18.059], [7.802, 1.335, 16.775], [2.455, 4.516, 17.569], [5.25, 1.564, 18.626], [1.404, 7.534, 12.729], [1.88, 3.639, 14.74], [9.624, 7.147, 13.715], [6.477, 9.523, 12.814], [0.005, 7.219, 15.86], [7.25, 8.205, 17.34], [2.032, 9.919, 18.491], [1.87, 6.377, 14.594], [9.257, 3.007, 19.926], [0.725, 0.928, 10.889], [0.79, 0.227, 16.75], [3.314, 1.473, 12.734], [1.333, 3.468, 11.335], [3.765, 0.471, 20.333], [9.658, 1.565, 16.003], [7.373, 3.262, 16.775], [5.185, 4.215, 18.239]]}, "structure_after_r2SCAN": {"cell_angstrom": [10.5, 10.5, 29.0], "elements": "O O Si O Si O O O O O Si Si O O O O O O O Si O O Si O O O O O Si O O O O Si O Si O Si O O Si O O O Si O O O Si O Si Si Si Si Si O O O O O O O O O Si Si Si Si O Si O Si O O O Hf O O O O O O O Hf Hf O O O O O Hf Hf O O O O O O Hf Hf O O Hf O Hf O O Hf Hf O Hf Hf O O Hf O Hf O O Hf O O O O O O Hf O Hf O O Hf O O O Hf O Hf Hf O O Hf Hf O Zr Zr Zr O O Pb O O O Pb Zr O O Zr O Zr O O O O O O", "tags": "1110110010000111110001001100101010111010100110110100000000110000011111112122121211122221112122111121111112211221122212222121222211221112112221121111111111111111111111", "positions_angstrom": [[9.548, 4.685, 14.457], [10.231, 4.73, 9.368], [1.345, 0.66, 9.252], [2.556, 7.418, 8.554], [0.033, 2.327, 11.287], [0.953, 0.995, 14.73], [2.048, 0.667, 7.727], [3.734, 3.728, 5.794], [1.491, 9.553, 9.666], [0.396, 8.59, 7.51], [4.088, 7.032, 8.204], [5.14, 9.681, 6.675], [4.251, 5.845, 7.116], [9.878, 2.338, 12.769], [4.325, 8.151, 11.534], [8.007, 4.924, 12.396], [0.297, 7.29, 9.862], [10.366, 5.741, 11.86], [7.866, 5.01, 7.405], [4.957, 4.532, 6.478], [5.914, 10.472, 7.876], [8.144, 0.065, 9.268], [1.022, 4.642, 8.368], [4.654, 8.32, 7.414], [4.85, 0.381, 11.011], [6.329, 8.927, 10.056], [7.579, 8.41, 7.705], [7.849, 2.363, 8.144], [9.272, 5.613, 13.149], [9.134, 9.117, 5.633], [6.426, 0.382, 14.998], [1.551, 3.405, 7.456], [6.996, 4.264, 9.825], [1.189, 8.236, 8.858], [1.301, 8.968, 15.617], [9.899, 6.03, 10.278], [3.216, 5.656, 11.568], [7.139, 3.821, 8.224], [3.921, 3.184, 11.086], [9.204, 5.132, 5.262], [2.662, 4.206, 10.846], [6.347, 9.361, 5.6], [3.873, 10.435, 6.002], [2.302, 4.794, 9.376], [5.434, 9.396, 11.324], [7.524, 7.031, 5.518], [5.903, 5.97, 11.662], [10.378, 1.178, 8.527], [2.306, 0.413, 6.144], [2.742, 1.401, 9.829], [7.704, 5.474, 5.856], [7.001, 9.549, 8.7], [0.225, 5.644, 5.649], [2.143, 3.384, 5.914], [7.676, 8.526, 6.08], [5.615, 3.677, 7.695], [6.231, 4.824, 5.45], [2.024, 1.841, 5.41], [4.806, 6.523, 9.524], [9.174, 2.472, 10.378], [0.423, 7.21, 5.193], [0.58, 5.734, 7.243], [1.295, 9.807, 5.478], [1.266, 4.502, 5.085], [0.193, 8.676, 5.918], [4.52, 6.581, 11.103], [7.247, 5.341, 10.996], [8.899, 1.5, 9.075], [8.328, 6.395, 10.335], [6.025, 9.454, 14.326], [6.819, 8.316, 15.185], [3.67, 1.523, 11.097], [8.552, 6.666, 21.884], [0.279, 2.87, 19.68], [6.802, 9.418, 23.657], [5.055, 8.13, 23.278], [3.358, 0.647, 16.05], [1.556, 4.146, 21.694], [9.257, 9.511, 17.253], [3.306, 1.736, 23.716], [6.714, 10.049, 17.753], [4.614, 8.749, 17.612], [3.811, 3.287, 15.525], [8.558, 2.887, 23.282], [-0.196, 0.302, 22.183], [5.06, 4.138, 21.697], [-0.192, 1.736, 23.711], [8.728, 4.363, 18.523], [-0.211, 0.231, 20.125], [8.548, 1.323, 18.49], [8.553, 8.13, 23.276], [8.615, 6.467, 19.406], [3.299, 9.42, 23.652], [6.803, 6.978, 23.704], [3.204, 6.832, 16.48], [9.914, 8.126, 19.603], [3.429, 5.206, 20.026], [6.914, 5.627, 20.042], [6.804, 5.547, 22.177], [3.417, 2.386, 17.323], [2.784, 2.778, 19.393], [4.418, 9.074, 14.532], [3.28, 8.97, 16.075], [1.425, 1.618, 17.486], [2.609, 5.014, 15.586], [3.301, 6.98, 23.703], [3.304, 4.175, 23.649], [1.459, 1.155, 19.443], [5.014, 9.976, 19.324], [-0.2, 9.421, 23.648], [3.302, 5.549, 22.177], [3.82, 6.669, 18.482], [8.123, 6.454, 17.392], [6.808, 1.734, 23.718], [3.304, 0.302, 22.19], [-0.194, 4.177, 23.645], [8.519, 9.812, 19.236], [5.058, 9.388, 21.699], [1.555, 6.668, 21.88], [5.058, 2.884, 23.284], [1.557, 1.416, 21.895], [7.342, 8.139, 19.206], [5.054, 6.662, 21.887], [6.749, 0.136, 20.165], [1.551, 9.392, 21.694], [8.556, 4.141, 21.694], [1.557, 2.888, 23.28], [5.057, 1.413, 21.902], [2.727, 1.783, 14.421], [3.56, 8.164, 19.75], [8.555, 1.417, 21.898], [6.806, 0.299, 22.19], [-0.162, 5.512, 20.138], [5.62, 6.338, 17.556], [6.681, 3.089, 19.512], [1.553, 8.132, 23.273], [1.717, 6.635, 18.737], [1.417, 8.362, 19.722], [-0.197, 5.551, 22.172], [6.808, 4.174, 23.652], [8.548, 9.392, 21.697], [4.767, 3.193, 19.868], [1.494, 4.56, 19.397], [-0.196, 6.981, 23.699], [-0.34, 2.729, 14.582], [6.77, 4.584, 17.846], [7.391, 1.156, 16.616], [1.997, 4.336, 17.36], [4.76, 1.378, 18.48], [1.197, 7.608, 12.714], [1.556, 3.475, 14.566], [9.448, 7.142, 13.711], [6.278, 9.438, 12.719], [-0.252, 6.962, 15.842], [6.759, 8.007, 17.158], [1.501, 9.725, 18.281], [1.601, 6.206, 14.404], [8.732, 2.839, 19.752], [0.659, 0.94, 10.872], [0.344, 0.028, 16.52], [3.15, 1.279, 12.63], [1.277, 3.479, 11.362], [3.218, 0.262, 20.136], [9.25, 1.41, 15.855], [6.898, 3.071, 16.588], [4.688, 4.026, 18.077]]}, "run_times": ["melt and quench of 2 cells with the learned potential PET-MAD, 64 runs (166 atoms): 2,293 to 5,320 s each on 4 vCPUs (AMD EPYC, Intel Xeon).", "r²SCAN relaxation, 128 runs (166 atoms): 128 to 1,080 s each on 16 vCPUs (AMD EPYC, Intel Xeon).", "HSE06 single point, 4 runs (166 atoms): 468 to 737 s each on 16 vCPUs (AMD EPYC, Intel Xeon)."]}